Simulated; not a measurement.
{"formula": "NbCo4Ga3", "space_group": "R-3m", "property": "plasma frequency and Fermi velocity", "method": {"name": "r²SCAN", "program": "The DFT code and BoltzTraP2 26.3.1", "known_error": "In our tests on 28 metals, its plasma frequencies missed the measured ones by 13% in the median and were mostly too high, most of all in the magnets Fe and FeSn, at 1.7 and 2.6 times the measured."}, "notes": ["BoltzTraP2 interpolated the bands from 512 irreducible k-points. The sums over the Fermi surface are at 300 K, without spin–orbit coupling. The plasma frequency is Drude's, unscreened. All electrons are taken to have one mean free path λ, which isn't calculated. Correlations that make electrons heavier are left out.", "These are the figures of the magnetic order that is given, and can change much with that order.", "The remaining notes are on the crystal's structure and ground state.", "r²SCAN puts the magnetic metals Cr, Fe and Co too low in energy beside many of their compounds, so one that has been made can seem unstable, most of all where that element is among its competing phases.", "r²SCAN can give a metal moments that are too large, or that the real one lacks, and can choose the wrong order."], "structure": {"cell": {"a": 4.132, "c": 20.056}, "sites": [["Nb", "3a", 0, 0, 0], ["Co", "6c", 0, 0, 0.1258], ["Co", "6c", 0, 0, 0.3761], ["Ga", "3b", 0, 0, 0.5], ["Ga", "6c", 0, 0, 0.2502]], "relaxed_in": "r²SCAN", "starting_structure": "a calculated one from the Alexandria database"}, "values": {"plasma_frequency_eV": 2.98, "rms_fermi_velocity_1e5_m_per_s": 3.38, "resistivity_times_mean_free_path_1e-16_ohm_m2": 20.6, "lowest_plasma_frequency_eV": 2.42, "highest_plasma_frequency_eV": 3.23, "resistivity_times_mean_free_path_along_best_axis_1e-16_ohm_m2": 17.3, "resistivity_times_mean_free_path_along_worst_axis_1e-16_ohm_m2": 33.3, "spin_polarisation_of_current_percent": 51}, "ground_state": {"method": "r²SCAN", "program": "dft", "energy_above_hull_meV_per_atom": 44, "magnetic_order": "ferromagnetic"}, "notes_on_the_results": {"notes": ["The plasma frequency is 3.23 eV in the ab plane and 2.42 along c, with a root mean square of 2.98.", "The resistivity times λ is 17.3 × 10⁻¹⁶ Ω m² in the ab plane and 33.3 along c, with a harmonic mean of 20.6.", "The mean plasma frequency is 2.59 eV for the majority spin and 1.48 eV for the minority spin, which add in squares. In these sums the two spins have 0.19 and 0.18 states per eV and atom, with root-mean-square velocities of 4.05 and 2.42 × 10⁵ m/s. With one relaxation time, the current's spin polarisation is 51%, in favour of the majority spin."]}, "run_times": {"this_property": ["r²SCAN single point with band energies, 5 runs (8 atoms, 864 k-points, spin-polarised): from 13 s (bands at 98 k-points) to 23 s (bands at 320 k-points) on 16 vCPUs (AMD EPYC), summing to 91 s.", "BoltzTraP2, band interpolation and Boltzmann transport, 3 runs (8 atoms, 8 bands): from 4 s (98 irreducible k-points) to 7 s (512 irreducible k-points) on 4 vCPUs (AMD EPYC), summing to 18 s.", "Together these used 25 vCPU-minutes."]}}